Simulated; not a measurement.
{"film": "amorphous In–Ga–Zn oxide (In:Ga:Zn = 1:3:2)", "defect": "an added O₂ molecule", "series": "O₂ molecules in amorphous In–Ga–Zn oxide (In:Ga:Zn = 1:3:2), from site to site", "method": "Plane-wave PAW DFT in our DFT code, at the one k-point (¼, ¼, ¼) and at the film's own fixed lattice. r²SCAN found the structures, with the middle of a smooth cutoff at 330 eV in the searches and then at 540 eV. HSE06, DD-PBE0 and HISS are single points at those structures, at 510 eV. DD-PBE0 has 1/ε∞ = 0.294 of exact exchange, by the film's calculated ε∞, and HISS is a double range-separated hybrid. An even number of electrons was relaxed without spin, and then tested for a lower magnetic state in r²SCAN, but not in the hybrids. \"HSE06, relaxed\" is no single point, but has each structure converged again in HSE06. At each charge DFT relaxed starting structures about the site. Where a first round of those gave a form of the wanted sort, with an even number of electrons, a learned potential proposed more. The lowest form of that sort was taken, which needn't be the lowest in the cell. Where hops were searched, it then settled, step by step, into any lower minimum that it reaches with its charge kept, either over less than 0.2 eV or, if that minimum is no hop away, by a way no higher than its lowest hop. The film wasn't annealed about it. The two added O stay bonded: as a molecule at 0, a superoxide at −1 and a peroxide at −2. Unlike other even forms, the molecule was relaxed with spin, as a triplet, and has to keep at least 1.4 of its spin of 2 on its own atoms. Two separate added O may lie lower, and so may the charge −4, as two oxide ions. The first starts lay within about 3.5 Å of the chosen O, and were followed wherever they relaxed to. No dispersion correction was added, which would lower a molecule's energy in the film. Its turning and rattling are treated as harmonic vibrations, which is crude in a wide void. A formation energy has the Fermi level at the same method's conduction edge, counts O from ½O₂ at rest, and has Kumagai and Oba's correction for a charge's images. A level (q/q′) is the Fermi level at which those charges' lowest forms tie. Unless they say otherwise, levels are counted from the same method's conduction edge in the perfect cell, with its atoms at rest, so a positive one is in the band. The valence edge is that cell's highest filled level, and a level under it means that the holes would rather be in the band. Two charges' forms may lie at different places, and what is calculated from both then includes the energy of that move. The edges are from a 2×2×2 mesh through Γ. Electrons that spread over more than a quarter of the atoms are the band's, and give no value. Atoms' charges and spins, lengths and harmonic wavenumbers are r²SCAN's, the last with all but the defect's own atoms held. A free energy adds the ideal gases, those atoms' modes and an O₂'s spin states, less the chosen O's three modes for each O of the film that those atoms include or replace, and no other change in the film's vibrations or edges. To see whether the glass itself had relaxed, each of r²SCAN's forms was undone and relaxed, which can miss a gain. A form one hop away wasn't, and may include one. It's the end of a hop that was recorded, and others may end lower. In, Ga and Zn count as bonded to O, F or N within 2.65, 2.35 and 2.5 Å, and to Cl within 0.35 more. Two anions are bonded within 2.1 Å, or 2.3 with Cl. A metal's count of O leaves out an added O₂. Its bond to O is broken or made if it passes that length by 0.15 Å on both sides. Coordinates are in Å from the middle of the defect's anions, or from the O that has most of a lone hole, as are a form's distances to the chosen site and to other forms. The film's change leaves out any atom that is added or taken out, with its bonds.", "film's_making": "The film is modelled by 8 cubic, periodic and stoichiometric cells of 168 atoms, with no surface and no hydrogen of their own. A learned potential cooled each from a melt, at 10 K/ps from 1,900 to 700 K, at no pressure. r²SCAN relaxed the cells to zero pressure, though a cube keeps a shear stress of about 1 GPa, and aged them: it put a vacancy (neutral, and +2) or a proton at each O, or a hydride beside each metal atom, relaxed, undid that and relaxed again, and kept any form that was over 0.04 eV lower with no O–O or metal–metal bond. A wider search can still find lower ones. A sputtered or ALD film isn't made so, and its structure may differ.", "known_errors": "At 30 sites of ten such defects in three compositions, r²SCAN's search was repeated with up to twice the starts and other random shakes. Of their 55 forms, 51 kept their energy within 0.05 eV. The other four differed by 0.3 to 0.5 eV (20 to 35% of r²SCAN's mean gap), two each way, so a search can miss a lower form. In cells four times as large, relaxed again in r²SCAN at the lower cutoff and with no new search, 55 formation energies moved by 0.13 eV, and 39 levels by 0.12 (root mean squares; both about 9% of that gap). Those of charged added O, of two holes and of two trapped electrons moved by up to 0.5. At the same structures, 16 r²SCAN levels differed in VASP by 0.04 eV, and 47 formation energies by 0.08 (root mean squares; 3 and 6% of that gap). From each method's conduction edge, 27 two-electron levels of added O, and of N, F or Cl in an O's place, lay on average 0.60 eV higher in r²SCAN than in the RPA with G₀W₀'s edge, and 0.42 higher in HSE06 (20 and 14% of G₀W₀'s gap). DD-PBE0's and HISS's differed from the RPA's by 2 and 4% of it (root mean squares).", "lab_check": "No energy or level of this defect in an amorphous film was compared with a measurement, so those and their trends with composition are unchecked. We found no sound measured energy of a peroxide of In, Ga or Zn. In crystals, the enthalpies of making Li₂O₂, SrO₂ and BaO₂ from their metals' oxides and O₂ were compared with measured ones, at 298 K and with r²SCAN's harmonic modes. HSE06's were too high by 0.29 eV for each added O (a root mean square; 49% of their size), which misses our bar of 0.2 eV, DD-PBE0's by 49%, HISS's by 41% and r²SCAN's by 27%. HSE06's changes between metals were off by 17% of the measured changes, within our bar of 50%. HSE06's gap of amorphous InGaZnO₄ is 21% under measured ones, and DD-PBE0's and HISS's are 8 to 9% over.", "cell": {"atoms": "In12 Ga36 Zn24 O96", "side_Å": 12.89, "film's_density_g/cm³": 5.48}, "site": "cell 5, site 132, an O that was chosen beside its cell's widest void", "cell's_gap_eV": {"r²SCAN": 1.63, "HSE06": 2.81, "DD-PBE0": 3.96, "HISS": 3.77, "HSE06, relaxed": 2.85}, "calculated_static_permittivity_in_the_correction": 11.3, "charges": [{"charge": "0", "starting_structures": "28, of which 3 shared their charge with a band, or had another spin on the molecule", "it_is": "a triplet O₂ molecule", "bonds": ["O–O at 1.204 Å"], "its_anions": [{"atom": "O", "its_metals_(and_how_many_O_each_has)": "none", "Bader_charge_e": -0.08, "spin": 0.91}, {"atom": "O", "its_metals_(and_how_many_O_each_has)": "none", "Bader_charge_e": 0.0, "spin": 0.97}], "from_the_chosen_site_Å": 2.39, "film's_change": {"furthest_move": "O by 0.26 Å"}, "its_own_atoms'_wavenumbers_cm⁻¹": [1592, 201, 174, 131, 125, 59], "formation_energy_eV": {"r²SCAN": 0.4, "HSE06": 0.8, "DD-PBE0": 0.77, "HISS": 0.74, "HSE06, relaxed": 0.79}, "to_add_for_a_free_energy_eV": {"against": "0.2 bar of O₂", "100 °C": 0.61, "250 °C": 0.83}}, {"charge": "−1", "starting_structures": "14", "it_is": "a superoxide ion", "bonds": ["O–O at 1.325 Å"], "its_anions": [{"atom": "O", "its_metals_(and_how_many_O_each_has)": "Ga at 2.02 Å (4 O)", "Bader_charge_e": -0.42, "spin": 0.42}, {"atom": "O", "its_metals_(and_how_many_O_each_has)": "In at 2.17 Å (4 O)", "Bader_charge_e": -0.36, "spin": 0.49}], "from_the_chosen_site_Å": 4.22, "film's_change": {"furthest_move": "O by 0.85 Å", "move_over_0.5_Å": "5 O and 1 Ga", "bonds_broken": "1 In–O and 2 Ga–O", "bonds_made": "1 Ga–O"}, "its_own_atoms'_wavenumbers_cm⁻¹": [1177, 496, 388, 194, 173, 158], "highest_filled_Kohn–Sham_level,_where_it's_over_the_valence_edge_and_lies_at_the_defect,_from_the_conduction_edge_eV": {"r²SCAN": -1.24, "HSE06": -2.47, "DD-PBE0": -3.63, "HISS": -3.5, "HSE06, relaxed": -2.3}, "formation_energy_eV": {"r²SCAN": 0.27, "HSE06": 0.37, "DD-PBE0": -0.2, "HISS": -0.33, "HSE06, relaxed": 0.31}, "of_which_the_images'_correction_in_r²SCAN_eV": 0.13, "to_add_for_a_free_energy_eV": {"against": "0.2 bar of O₂"}}, {"charge": "−2", "starting_structures": "40", "it_is": "a peroxide ion", "bonds": ["O–O at 1.471 Å"], "its_anions": [{"atom": "O", "its_metals_(and_how_many_O_each_has)": "Zn at 1.99 Å (4 O), Ga at 2.09 Å (4 O), Ga at 2.29 Å (4 O)", "Bader_charge_e": -0.73}, {"atom": "O", "its_metals_(and_how_many_O_each_has)": "Zn at 2.11 Å (3 O), Ga at 2.12 Å (4 O), In at 2.34 Å (5 O)", "Bader_charge_e": -0.71}], "from_the_chosen_site_Å": 3.47, "film's_change": {"furthest_move": "O by 1.69 Å", "move_over_0.5_Å": "4 O and 1 Ga", "bonds_broken": "1 In–O and 2 Ga–O", "bonds_made": "1 In–O and 1 Zn–O"}, "atoms_within_3.5_Å_xyz": "O 0.56 -0.34 -0.34; O -0.56 0.34 0.34; Zn -0.37 -2.04 -0.76; Ga 2.21 0.18 0.85; Ga -0.24 2.41 -0.01; O -0.36 1.74 -1.79; Zn -2.35 0.59 -0.75; Ga 1.32 0.99 -2.04; O 1.18 -0.70 2.26; O 0.67 2.16 1.55; O -2.27 -1.36 -0.85; In -0.52 0.69 2.65; O 2.47 1.33 -0.59; O -0.97 -2.60 1.14; O -2.11 2.38 0.41; O -2.43 -0.13 2.16; O 1.55 -0.57 -2.96; Ga -2.59 -1.76 1.29", "its_own_atoms'_wavenumbers_cm⁻¹": [892, 508, 468, 376, 317, 289], "highest_filled_Kohn–Sham_level,_where_it's_over_the_valence_edge_and_lies_at_the_defect,_from_the_conduction_edge_eV": {"r²SCAN": -0.72, "HSE06": -1.88, "DD-PBE0": -3.01, "HISS": -2.79, "HSE06, relaxed": -1.84}, "formation_energy_eV": {"r²SCAN": -0.1, "HSE06": -0.12, "DD-PBE0": -1.15, "HISS": -1.19, "HSE06, relaxed": -0.19}, "of_which_the_images'_correction_in_r²SCAN_eV": 0.54, "to_add_for_a_free_energy_eV": {"against": "0.2 bar of O₂", "100 °C": 0.79}}], "between_the_charges'_forms_in_r²SCAN_Å": {"0 and −1": 5.9, "0 and −2": 5.8, "−1 and −2": 4.6}, "levels_from_the_conduction_edge_eV": {"(0/−2)": {"r²SCAN": -0.25, "HSE06": -0.46, "DD-PBE0": -0.96, "HISS": -0.96, "HSE06, relaxed": -0.49}, "(0/−1)": {"r²SCAN": -0.12, "HSE06": -0.43, "DD-PBE0": -0.97, "HISS": -1.07, "HSE06, relaxed": -0.48}, "(−1/−2)": {"r²SCAN": -0.37, "HSE06": -0.48, "DD-PBE0": -0.95, "HISS": -0.86, "HSE06, relaxed": -0.5}}, "correlation_energy_U,_the_second_electron's_level_less_the_first's_eV": {"r²SCAN": -0.25, "HSE06": -0.05, "DD-PBE0": 0.02, "HISS": 0.21, "HSE06, relaxed": -0.02}, "stablest_of_these_charges_at_the_conduction_edge,_before_any_hop": {"r²SCAN": "−2", "HSE06": "−2", "DD-PBE0": "−2", "HISS": "−2", "HSE06, relaxed": "−2"}, "those_methods_agree_on_it": true, "note_on_the_runs": "A run of rough relaxations has up to four, with the time of all and the steps of the longest.", "run_times": ["rough r²SCAN relaxations of a search, in our DFT code, 8 runs (168 to 170 atoms): 69 to 4,885 s each on 8 vCPUs (AMD EPYC, Intel Xeon).", "rough r²SCAN relaxations of a search, in our DFT code, 30 runs (168 to 170 atoms): 84 to 2,566 s each on 4 vCPUs (AMD EPYC, Intel Xeon).", "relaxations with a learned potential, and not DFT, 2 runs (170 atoms): 6 to 8 s each on one shared H100.", "r²SCAN relaxation and single point, in our DFT code (170 atoms): 1,128 s on 16 vCPUs (Intel Xeon).", "single points in HSE06, DD-PBE0, HISS, with the search for lower states, in our DFT code, 3 runs (170 atoms): 41 to 313 s each on one H100.", "HSE06 relaxation and single point, in our DFT code, 3 runs (170 atoms): 27 to 66 s each on one H100.", "r²SCAN force constants by finite differences, in our DFT code, 4 runs (168 to 170 atoms): 526 to 1,545 s each on 8 vCPUs (AMD EPYC, Intel Xeon).", "r²SCAN relaxation and single point, in our DFT code, 3 runs (168 to 170 atoms): 201 to 443 s each on 8 vCPUs (AMD EPYC, Intel Xeon).", "the molecule O₂ in each method, in our DFT code (2 atoms): 68 s on one H200.", "single points in HSE06, DD-PBE0, HISS, with the search for lower states, in our DFT code (168 atoms): 50 s on one H200.", "HSE06 relaxation and single point, in our DFT code (168 atoms): 25 s on one H200.", "single points in r²SCAN, HSE06, DD-PBE0, HISS, with the search for lower states, in our DFT code (168 atoms): 118 s on one H200.", "single points in HSE06, with the search for lower states, in our DFT code (168 atoms): 45 s on one H100."]}